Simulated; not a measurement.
{"formula": "CaP", "space_group": "P-62m", "property": "point defect", "of": {"defect": "P vacancy", "site": ["P", "4h", "1/3", "2/3", 0.2007]}, "method": {"name": "HSE06 supercell at one k-point, with the atoms held where r²SCAN left them after a search in PBEsol, and corrected for its size", "program": "VASP 6.6.1, with our DFT code for the band gap and the permittivities, and pydefect 0.10.1 for the correction"}, "caution": "Some of these results are doubtful; see the notes after them.", "structure": {"cell": {"a": 7.638, "c": 5.724}, "sites": [["Ca", "3f", 0.3083, 0, 0], ["Ca", "3g", 0.6428, 0, 0.5], ["P", "2e", 0, 0, 0.3042], ["P", "4h", "1/3", "2/3", 0.2007]], "relaxed_in": "r²SCAN", "starting_structure": "a calculated one from the Materials Project"}, "values": {"host_band_gap_eV": 1.0, "stable_charges": [1, 0], "further_charges_may_be_stable": true, "transition_levels": [{"charges": "+1/0", "above_valence_band_eV": null, "below_conduction_band_eV": null}]}, "ground_state": {"method": "r²SCAN", "program": "our DFT code", "energy_above_hull_meV_per_atom": 0, "magnetic_order": "none"}, "notes_on_the_results": {"notes": ["Charges from +3 to −1 were calculated, in a supercell of 48 atoms whose images lie 9.5 Å apart. There, at one mean-value k-point, away from Γ, VASP relaxed eight defect structures with PBEsol, and then, with r²SCAN, the best at each charge that the defect held. A relaxation stops, often at its first step in the second functional, once it is predicted to gain under 4 meV more in the first or 8 meV in the second, and that gain is counted. One that runs out of steps may have up to 50 meV left. The size correction (after Kumagai and Oba) uses a static permittivity of 10.0 to 15.3 by axis. Of two sites it is on the one that is lowest at a charge of +1, by 0.09 eV in PBEsol. Its other charges were started only there, and on another site its levels may differ.", "VASP then ran HSE06 on two of the defect's structures and on the perfect cell, with the atoms held. Those are the states that were stable in r²SCAN or might become so, and the hybrid hasn't tested any other charge. The valence-band top is the perfect cell's highest level, moved by r²SCAN's step from its k-point to the true top, and the gap of 1.0 eV is HSE06's by our DFT code.", "As the Fermi level rises through the gap, the defect's charge seems to go from +1 to 0. (+1/0) isn't settled: at a charge of 0, the search for a trapped electron found only one that has at most a quarter of its orbital on any one atom, and whose depth this method can't give. Such a carrier can still be a small polaron that one atom shares with its neighbours. By r²SCAN or r²SCAN+rVV10, with the self-interaction taken out, most that we examined had over two thirds of their orbital on seven atoms. It isn't known whether the defect can turn negative.", "Counting from the valence-band top, the study from r²SCAN's energies, in the same gap, has (+1/0) not settled.", "At a charge of +1, its nearest P (at first 2.30 Å away) moves by under 0.05 Å on average.", "These further numbers aren't settled. By HSE06's own states, at +1 and 0, (+1/0) lies 0.06 eV inside the conduction band. The energy of an electron in a wide orbital depends on the cell. At its one k-point, the perfect crystal's lowest empty level lies 0.41 eV above the conduction-band bottom, and the electron gains up to 0.11 eV by exchange with itself.", "The study in r²SCAN has these doubts, which the hybrid hasn't tested. A separate search, for the crystal's doping limits, found this defect lower, with a formation energy at the valence-band top of 1.98 eV at a charge of −1, 2.74 eV at −2 and 3.25 eV at −3, though perhaps on another site. So a stable charge or a level may be missing or wrong here.", "The remaining notes are on the crystal's structure and ground state.", "At its size, the gap in r²SCAN is typically 20 to 40% too narrow, by our tests, and can be under half the real one."], "on_the_method": {"known_error": "This sort of defect wasn't checked systematically, but donors' levels deeper than 0.1 eV were 0.3 eV from measured ones on average, and anion vacancies' 0.5 eV."}}, "run_times": {"this_property": ["Our DFT code, r²SCAN single point (12 atoms, 36 k-points): 12 s on 4 vCPUs (Intel Xeon).", "Our DFT code, HSE06 single point with band energies (12 atoms, 80 k-points, bands at 2 k-points): 78 s on 16 vCPUs (Intel Xeon).", "Our DFT code, r²SCAN single point with band energies (12 atoms, 80 k-points, bands at 4 k-points): 11 s on 4 vCPUs (Intel Xeon).", "Our DFT code, r²SCAN DFPT Γ-point phonons, permittivity and Born charges with their ground state (12 atoms, 96 k-points, 288-point k-mesh for the density and further k-points of its own for the field's response): 81 s on 16 vCPUs (AMD EPYC).", "pydefect, finite-size charge corrections, 19 runs: 2 to 6 s each on 4 vCPUs (AMD EPYC), summing to 67 s.", "Its runs, timed or not, include those on the perfect crystal, and the semilocal search for the defect's structures."]}}